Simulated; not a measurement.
{"formula": "Zr3N4", "space_group": "Pnma", "property": "point defect", "of": {"defect": "Al on Zr's site", "site": ["Zr", "4c", 0.0691, 0.25, 0.1249]}, "method": {"name": "DD-RSH-CAM supercell at one k-point, with the atoms held where r²SCAN left them after a search in PBEsol, and corrected for its size", "program": "VASP 6.6.1, with our DFT code for the band gap and the permittivities, and pydefect 0.10.1 for the correction", "known_error": "Four deep acceptors' levels were 0.4 to 1.2 eV deeper than measured."}, "notes": ["VASP then ran DD-RSH-CAM on four of the defect's structures and on the perfect cell, with the atoms held. Those are the states that were stable in r²SCAN or might become so, and the hybrid hasn't tested any other charge. The valence-band top is the perfect cell's highest level, moved by r²SCAN's step from its k-point to the true top, and the gap of 2.0 eV is DD-RSH-CAM's by our DFT code. DD-RSH-CAM's share of exact exchange falls from 100% at short range to 10% at long range, which is the inverse of the crystal's electronic permittivity, and is half way between at 0.3 Å. Where a band edge is made of d levels whose shell isn't full, DD-RSH-CAM's gap can be far too wide: by 1 to 3 eV in the monoxides from MnO to NiO (Liu et al., 2020, J. Phys.: Condens. Matter 32, 015502). In our tests it is 0.7 eV too wide in TiO₂, whose shell is empty, and in LiCoO₂, whose cobalt has no moment, it is 6.5 eV where HSE06 gives 4.2.", "This Al has no valence electron left to give once the defect's charge is −1, so at +3 the further holes are on the host's atoms, some of which may have formed a new bond. Only the nearest neighbours are listed, so longer bonds may be left out.", "The remaining notes are on the crystal's structure and ground state.", "The gap in r²SCAN is typically 20 to 30% too narrow, by our tests."], "caution": "Some of these results are doubtful; see the notes after them.", "structure": {"cell": {"a": 9.797, "b": 3.282, "c": 10.817}, "sites": [["Zr", "4c", 0.0691, 0.25, 0.1249], ["Zr", "4c", 0.1069, 0.25, 0.5935], ["Zr", "4c", 0.2308, 0.25, 0.8529], ["N", "4c", 0.006, 0.25, 0.7745], ["N", "4c", 0.2624, 0.25, 0.2151], ["N", "4c", 0.3567, 0.25, 0.4819], ["N", "4c", 0.397, 0.25, 0.9723]], "relaxed_in": "r²SCAN", "starting_structure": "a calculated one from the Materials Project"}, "values": {"host_band_gap_eV": 1.97, "stable_charges": [3, -1], "transition_levels": [{"charges": "+3/-1", "above_valence_band_eV": 0.44, "below_conduction_band_eV": 1.52}]}, "ground_state": {"method": "r²SCAN", "program": "our DFT code", "energy_above_hull_meV_per_atom": 0, "magnetic_order": "none"}, "notes_on_the_results": {"notes": ["Charges from +3 to −1 were calculated, in a supercell of 84 atoms whose images lie 9.8 Å apart. There, at one mean-value k-point, away from Γ, VASP relaxed 16 defect structures with PBEsol, and then, with r²SCAN, the best at each charge that the defect held. A relaxation stops, often at its first step in the second functional, once it is predicted to gain under 4 meV more in the first or 8 meV in the second, and that gain is counted. One that runs out of steps may have up to 50 meV left. The size correction (after Kumagai and Oba) uses a static permittivity of 46 to 70 by axis. Of three sites it is on the one that is lowest at a charge of −1, by 0.10 and 0.13 eV in PBEsol. Its other charges were started only there, and on another site its levels may differ.", "As the Fermi level rises through the gap, the defect's charge goes from +3 to −1. (+3/−1) lies 0.44 eV above the valence-band top and 1.52 eV below the conduction-band bottom. It takes more than one electron at once (negative U), and there the charge +2 lies 0.10 eV higher, +1 lies 0.94 eV higher and 0 lies 0.44 eV higher by a hydrogen-like estimate.", "Counting from the valence-band top, the study from r²SCAN's energies, in HSE06's gap of 2.0 eV, has (+3/−1) at 0.36 eV. That puts (+3/−1) 1.62 eV below HSE06's conduction-band bottom.", "At a charge of −1, it has 4 N at 1.91 to 2.45 Å, where Zr had 6 N at 2.10 to 2.38 Å (of which 2 N are now 2.62 Å away), and lies 0.3 Å off the site. At a charge of +3, it has 4 N at 1.87 to 1.95 Å, where Zr had 6 N at 2.10 to 2.38 Å (of which 2 N are now 2.59 to 2.73 Å away), and lies 0.6 Å off the site, and one N atom has moved 1.8 Å off its site.", "At a charge of +3, DD-RSH-CAM leaves a force of 2.1 eV/Å, net of any in the perfect cell, on an atom, so that state might gain up to some tenths of an eV by relaxing."]}, "run_times": {"this_property": ["Our DFT code, r²SCAN DFPT permittivity and Born charges with their ground state (28 atoms, 84 k-points, further k-points of its own for the field's response): 59 s on 16 vCPUs (AMD EPYC).", "Our DFT code, RPA@r²SCAN dielectric matrix at one q-point with its ground state (28 atoms, 3 k-points, 1,451 empty bands, 150 eV screening cutoff): 42 s on 16 vCPUs (AMD EPYC).", "Our DFT code, DD-RSH-CAM single point (28 atoms, 48 k-points): 4.2 min on 16 vCPUs (AMD EPYC).", "Our DFT code, DD-RSH-CAM's screened stand-in single point with band energies (28 atoms, 48 k-points, bands at 1 k-point): 4.5 min on 16 vCPUs (AMD EPYC).", "Our DFT code, r²SCAN single point (28 atoms, 32 k-points): 14 s on 4 vCPUs (AMD EPYC).", "Our DFT code, HSE06 single point with band energies (28 atoms, 48 k-points, bands at 1 k-point): 4.0 min on 16 vCPUs (AMD EPYC).", "Our DFT code, r²SCAN single point with band energies (28 atoms, 81 k-points, bands at 4 k-points): 9 s on 16 vCPUs (AMD EPYC).", "Our DFT code, r²SCAN DFPT Γ-point phonons, permittivity and Born charges with their ground state (28 atoms, 84 k-points, further k-points of its own for the field's response): 3.0 min on 16 vCPUs (AMD EPYC).", "pydefect, finite-size charge corrections, 24 runs: 2 to 4 s each on 4 vCPUs (AMD EPYC), summing to 70 s.", "Its runs, timed or not, include those on the perfect crystal, and the semilocal search for the defect's structures."]}}